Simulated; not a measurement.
{"formula": "MnRuPtAl", "space_group": "F-43m", "property": "plasma frequency and Fermi velocity", "method": {"name": "r²SCAN", "program": "The DFT code and BoltzTraP2 26.3.1", "known_error": "In our tests on 28 metals, its plasma frequencies missed the measured ones by 13% in the median and were mostly too high, most of all in the magnets Fe and FeSn, at 1.7 and 2.6 times the measured."}, "notes": ["BoltzTraP2 interpolated the bands from 299 irreducible k-points. The sums over the Fermi surface are at 300 K, without spin–orbit coupling, averaged over magnetic domains. The plasma frequency is Drude's, unscreened. All electrons are taken to have one mean free path λ, which isn't calculated. Correlations that make electrons heavier are left out.", "These are the figures of the magnetic order that is given, and can change much with that order.", "The remaining notes are on the crystal's structure and ground state.", "r²SCAN can give a metal moments that are too large, or that the real one lacks, and can choose the wrong order."], "caution": "The crystal's structure or ground state is in some doubt; see the notes after the results.", "structure": {"cell": {"a": 6.058}, "sites": [["Mn", "4a", 0, 0, 0], ["Ru", "4c", 0.25, 0.25, 0.25], ["Pt", "4d", 0.75, 0.75, 0.75], ["Al", "4b", 0.5, 0.5, 0.5]], "relaxed_in": "r²SCAN", "starting_structure": "a calculated one from the Alexandria database"}, "values": {"plasma_frequency_eV": 3.21, "rms_fermi_velocity_1e5_m_per_s": 4.18, "resistivity_times_mean_free_path_1e-16_ohm_m2": 20.6}, "ground_state": {"method": "r²SCAN", "program": "dft", "energy_above_hull_meV_per_atom": 45, "magnetic_order": "antiferromagnetic"}, "notes_on_the_results": {"notes": ["On their own k-mesh, these sums have 0.31 states per eV and atom at the Fermi level.", "The remaining notes are on the crystal's structure and ground state.", "In its magnetic order, a distortion shifts atoms by up to 0.03 Å, which is averaged out in the structure that is given."]}, "run_times": {"this_property": ["r²SCAN single point with band energies, 5 runs (16 atoms, 432 k-points, spin-polarised): from 45 s (bands at 111 k-points) to 5.8 min (bands at 320 k-points) on 16 vCPUs (Intel Xeon), summing to 11 min.", "BoltzTraP2, band interpolation and Boltzmann transport, 3 runs (16 atoms, 14 bands): from 5 s (49 irreducible k-points) to 5 s (299 irreducible k-points) on 4 vCPUs (AMD EPYC), summing to 15 s.", "Together these used 2.8 vCPU-hours."]}}